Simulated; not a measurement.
{"formula": "BaMg2As2", "space_group": "P-3m1", "property": "Raman spectrum", "method": {"name": "harmonic modes at Γ, from force constants by displacements in r²SCAN+rVV10, and Born charges and Raman tensors by perturbation theory in r²SCAN, with Placzek's formula for a powder's areas at 532 nm and 300 K, off resonance", "program": "The DFT code, with our own scripts for the modes, their symmetries and their areas", "known_error": "In our tests on 40 insulators, half of 110 measured Raman lines were met within 1.4%, and nine in ten within 7%."}, "notes": ["Strongest means of largest area. Widths aren't calculated, and a narrow line may stand taller.", "The remaining notes are on the crystal's structure and ground state.", "The gap in r²SCAN+rVV10 is typically 20 to 30% too narrow, by our tests."], "caution": "Some of these results are doubtful; see the notes after them.", "values": {"lines_allowed_by_symmetry": 4, "strongest_line_cm-1": null, "strongest_line_percent_of_area": null, "strongest_line_efficiency_1e-9_per_cm_per_sr": null, "total_efficiency_1e-9_per_cm_per_sr": null, "lines": [{"frequency_cm-1": 105, "symmetry": "Eg", "area_percent_of_strongest": null, "kinetic_energy_and_motion": "As 86%"}, {"frequency_cm-1": 171, "symmetry": "A1g", "area_percent_of_strongest": null, "kinetic_energy_and_motion": "As 99%"}, {"frequency_cm-1": 253, "symmetry": "A1g", "area_percent_of_strongest": null, "kinetic_energy_and_motion": "Mg 99%; stretches Mg–As"}, {"frequency_cm-1": 258, "symmetry": "Eg", "area_percent_of_strongest": null, "kinetic_energy_and_motion": "Mg 86%; stretches Mg–As"}], "optical_modes_by_where_symmetry_allows_them": {"Raman": "2A1g + 2Eg", "infrared": "2A2u + 2Eu"}, "mean_electronic_permittivity": 7.84}, "structure": {"cell": {"a": 4.47, "c": 7.723}, "sites": [["Ba", "1a", 0, 0, 0], ["Mg", "2d", "1/3", "2/3", 0.3772], ["As", "2d", "1/3", "2/3", 0.7265]], "relaxed_in": "r²SCAN+rVV10", "starting_structure": "a calculated one from the Materials Project"}, "ground_state": {"method": "r²SCAN+rVV10", "program": "dft", "energy_above_hull_meV_per_atom": 0, "magnetic_order": "none"}, "notes_on_the_results": {"notes": ["The program's own bound on the numerical error of the Raman tensors, in r²SCAN, stayed over a quarter of their largest entry on the meshes that were tried. That happens where the bands are light and the gap is narrow, and here the gap on the k-mesh is about 1.6 eV. So the lines' areas are unsettled, and nothing that rests on them counts as a value.", "By the unsettled areas, the line of largest area, at 105 cm⁻¹ and of symmetry Eg, has an efficiency of 943 × 10⁻⁹ per cm and steradian, and 59% of the area of all the lines. Together, they have 1591 in the same unit.", "The Raman tensors hadn't settled with the k-points and the real-space grids. The DFT code bounds their error by 38% of the largest entry, and a strength goes as their square.", "With a least direct gap of only 2.03 eV in r²SCAN+rVV10, the Raman strengths are rough, and in our test a gap of 1.2 eV gave ZnO the wrong strongest line. They grow fast as a gap narrows, so any error in the gap shows in them, and a laser of 2.33 eV that is near the real gap, or above it, gives other strengths, by resonance.", "A separate calculation of its harmonic spectrum, by frozen waves, found no imaginary mode at its own wavevectors."]}, "run_times": {"this_property": ["r²SCAN+rVV10 finite-difference Γ-point phonons with their ground state (5 atoms, 144 k-points): 57 s on 16 vCPUs (AMD EPYC).", "r²SCAN DFPT permittivity and Born charges with their ground state (5 atoms, 144 k-points, 600-point k-mesh for the field's response in a reduced basis): 1.9 min on 4 vCPUs (AMD EPYC).", "r²SCAN DFPT Raman tensors and χ⁽²⁾ with their ground state, 2 runs (5 atoms): 8.9 min (196 k-points, 256-point k-mesh for the field's response in a reduced basis) and 16 min (75 k-points, 600-point k-mesh for the field's response in a reduced basis) on 16 vCPUs (AMD EPYC).", "Together these used 7.1 vCPU-hours."]}}